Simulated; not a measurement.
{"formula": "BaMn(SO4)2", "space_group": "P321", "property": "refractive index and optical absorption", "method": {"name": "r²SCAN+U by independent particles, moved to HSE06's gap, without excitons, local fields, phonons or spin–orbit coupling", "program": "dft", "known_error": "We have no test on magnets, and in our tests on 54 other crystals with direct gaps over 1.2 eV, it missed the refractive index measured below the gap by 3% on average."}, "notes": ["In a magnet one shift for all transitions is crude, and those within an ion's own shell, which colour many such crystals, are missing.", "The onsets share the error of HSE06's gap. We have no test on such salts of divalent manganese, and in our tests on ten ionic halides without moments, to which it gave 4 to 6 eV, HSE06 was 1.1 to 2.6 eV narrower than the measured band gap.", "The remaining notes are on the crystal's structure and ground state.", "In our tests on oxides of divalent Mn or Ni, the gap in r²SCAN with a U was mostly too narrow, by up to 1.8 eV.", "r²SCAN+U can choose the wrong magnetic order, or give one to a crystal that really has none."], "caution": "The crystal's structure or ground state is in some doubt; see the notes after the results.", "structure": {"cell": {"a": 5.106, "c": 7.653}, "sites": [["Ba", "1a", 0, 0, 0], ["Mn", "1b", 0, 0, 0.5], ["S", "2d", "1/3", "2/3", 0.2519], ["O", "2d", "1/3", "2/3", 0.0582], ["O", "6g", 0.112, 0.7527, 0.3128]], "relaxed_in": "r²SCAN+U (U = 1.7 eV on Mn)", "starting_structure": "a calculated one, made by putting other elements into a structure from the Materials Project or the Crystallography Open Database and relaxing it with the learned potential PET-OMat"}, "values": {"refractive_index_at_long_wavelengths": 1.62, "electronic_permittivity": 2.64, "refractive_index_at_589_nm": 1.64, "refractive_index_at_589_nm_by_polarisation": {"across c": 1.63, "along c": 1.64}, "birefringence_at_long_wavelengths": 0.008, "birefringence_at_589_nm": 0.009, "abbe_number": 73, "onset_of_direct_absorption_at_1_per_μm_eV": 7.5, "onset_above_band_gap_eV": 1.09, "onset_of_direct_absorption_at_10_per_μm_eV": 7.88, "direct_absorption_at_589_nm_per_μm": 0, "efficiency_of_an_ideal_solar_cell_0.5_μm_thick_by_direct_absorption_percent": 0.0}, "ground_state": {"method": "r²SCAN+U", "program": "dft", "energy_above_hull_meV_per_atom": 18, "magnetic_order": "ferromagnetic", "kind_of_order_is_decided_in_this_method": false}, "notes_on_the_results": {"notes": ["Every transition is moved up by 1.15 eV, which makes the least direct gap 6.59 eV, as in HSE06. The band gap in HSE06 is 6.41 eV, and without a phonon or the flip of a spin nothing is absorbed between the two.", "The transition across r²SCAN+U's least direct gap, at Γ, is forbidden or nearly so: its Kane energy 2|p|²/m is under 0.01 eV. The first transition at that point whose mean Kane energy is 1 eV or more lies 2.65 eV higher.", "Direct absorption that is under 1 per μm, but can still matter in a thick piece, begins at the least direct gap of 6.59 eV.", "The polarisations' onsets lie close together: their spread, from where one reaches 1 per μm to where all do, is 0.07 eV.", "Up to 14 eV, the mean ε₂, smoothed by 0.1 eV, has a peak of 3.5 at 12.1 eV.", "The remaining notes are on the crystal's structure and ground state.", "The magnetic order is undecided, since the lowest states are too close to rank with confidence.", "The gap depends on the order: in r²SCAN+U and on the same k-points, another state, with opposed spins and no net moment, has a gap that is 0.10 eV wider."]}, "run_times": {"this_property": ["HSE06 single point with band energies (12 atoms, 36 k-points, bands at 4 k-points, spin-polarised): 27 s on 16 vCPUs (AMD EPYC).", "r²SCAN+U single point with independent-particle optics (12 atoms, 288 k-points, 93 bands, k·p interpolation between the k-points, spin-polarised): 2.8 min on 4 vCPUs (Intel Xeon).", "r²SCAN+U single point with independent-particle optics (12 atoms, 288 k-points, 1 k-point for the optics, 34 empty bands, spin-polarised): 2.2 min on 4 vCPUs (Intel Xeon).", "Together these used 27 vCPU-minutes."]}}